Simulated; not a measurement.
{"title": "Diffusion of V through Ti₂AlN, by Al vacancies", "series": ["Guests in Ti₂AlN, on the Al site", "V in conducting nitrides, on a metal's site"], "method": "Plane-wave PAW DFT in our DFT code, in a neutral periodic cell of the ideal crystal, of fixed size, at 0 K, with no zero-point energy or spin–orbit coupling. The learned potential PET-OMat-S 1.0 proposed starting structures, and gives none of the values. r²SCAN relaxed them with quicker settings: a 2×2×2 k-mesh, a smearing of 0.2 eV, coarser grids, larger cores for a host's late metals, and plane waves that fade out around 390 eV. r²SCAN's energies are single points at those structures, on a 6×6×5 mesh (interpolated from a coarser one) with that cutoff at 510 eV and a search for lower electronic and magnetic states, and are extrapolated from a smearing of 0.1 eV to none. PBEsol, RPBE and optB86b-vdW gave single points on the coarse mesh, with spin only where r²SCAN has moments and with those structures stretched to each one's own lattice, and take r²SCAN's correction for the mesh.", "search": "The potential found 10 forms and tried 30 paths between them. r²SCAN then made 11 relaxations, screened the saddles that could matter by single points, and made 3 climbing-image elastic bands, from bent starts. No saddle's vibrations were calculated. The search allows one vacancy, within 5.9 Å of the guest, and at most one host atom on a wrong site, so it leaves out clusters of vacancies. This is diffusion through the perfect lattice, while in a real film grain boundaries are often much faster.", "definitions": "The migration barrier is the highest saddle of the lowest path found on which the guest can travel without end, over the defect's lowest form. The pair has to travel as a whole, so the vacancy must also get round the guest, or leave it and come back. A binding energy is positive where the two attract. The activation energies are the highest saddle over the lone guest on its site, with and without the cost of making the vacancy, and hold at low temperature while few guests are paired. But where a vacancy costs less than the binding energy, most guests on these sites are paired in equilibrium, so the one with equilibrium vacancies counts from the pair, and equals the migration barrier. Clusters aren't allowed for. A guest that prefers another sort of site has to pay that difference too. A removed host atom joins its own pure element (hexagonal close-packed Ti; face-centred cubic Al; N₂ gas), so energies for different sites aren't for one equilibrium. A relaxation volume is by how much the defect would swell the crystal at a fixed shape (which the bulk modulus also assumes), and directions are on the conventional cell's three axes.", "known_errors": "Against measurements, the main method's activation energies with equilibrium vacancies, taken at a pure element's chemical potential or midway between the two and not at these records' narrower limits, were 51% off on average (2.25 eV, and at worst 101% too high, for Mo in MoSi₂) for 10 cases in TiC, ZrC, NbC, NiAl, MoSi₂, TiSi₂, CoSi₂ and TiN, and 9 were too high. That misses our mark for the values. The other functionals erred alike. The cell's size and the search's limits explain a part. The rest, which wasn't tested, is probably that real samples are off stoichiometry, and diffuse by clusters of defects or along boundaries. So diffusion in a real film may be many decades faster. The barrier wasn't checked apart from the other terms. In tests, a final mesh 1.6 times as dense moved 9 barriers by 0.01 eV on average (0.4% of their size, and 0.03 eV at most), and 21 vacancies' formation energies by 0.03 eV on average (1.4% of their size, and 0.13 eV at most). Cells of twice the size moved 14 barriers by 0.09 eV on average (3.0% of their size, and 0.39 eV at most), and 12 vacancies' formation energies by 0.07 eV on average (2.3% of their size, and 0.29 eV at most). VASP in our DFT code's place moved 7 barriers by 0.01 eV on average (0.3% of their size, and 0.02 eV at most), and 4 vacancies' formation energies by 0.01 eV on average (0.3% of their size, and 0.02 eV at most). The search can miss a lower path or form. Of 53 routes that a test searched again, twice as hard and with other potentials, 4 ended with a saddle or a resting form over 0.1 eV lower, and 2 with one that much higher, by up to 23% of the barrier. Binding energies are less sure in proportion. The denser mesh moved 7 of them by 0.03 eV on average (9% of their size, and 0.06 eV at most), and the larger cells moved 10 by 0.04 eV (10%, and 0.14 eV at most).", "doubts": ["Some of these results are doubtful; see the notes after them."], "host": {"name": "Ti₂AlN", "structure": "layered MAX phase", "space_group": "P6_3/mmc (194)", "r²SCAN lattice constants, Å": [2.977, 2.977, 13.621], "r²SCAN bulk modulus, GPa": 167, "supercell": "128 sites, at least 11.91 Å from their images", "formation energy, eV per atom": {"r²SCAN": -1.3, "PBEsol": -1.29, "RPBE": -1.07, "optB86b-vdW": -1.28}, "r²SCAN mean Bader charges, e": {"Ti": 1.36, "Al": -0.84, "N": -1.88}}, "values": {"migration barrier, eV": {"r²SCAN": 0.94, "PBEsol": 0.92, "RPBE": 0.85, "optB86b-vdW": 0.88}, "vacancy's formation energy, eV": {"against pure Al": {"r²SCAN": 3.28, "PBEsol": 3.17, "RPBE": 2.95, "optB86b-vdW": 3.13}}, "activation energy with equilibrium vacancies, eV": {"against pure Al": {"r²SCAN": 4.18, "PBEsol": 4.1, "RPBE": 3.79, "optB86b-vdW": 4.02}}, "binding energy of the lowest pair, eV": {"r²SCAN": 0.03, "PBEsol": -0.01, "RPBE": 0.0, "optB86b-vdW": -0.01}, "activation energy at a fixed concentration of vacancies, eV": {"r²SCAN": 0.91, "PBEsol": 0.93, "RPBE": 0.85, "optB86b-vdW": 0.89}, "r²SCAN binding energy of a pair 5.16 Å apart, eV": 0.03, "the path's highest hop that moves the guest": {"in which": "the guest moves 2.95 Å", "its top over the lowest pair, eV": {"r²SCAN": 0.87, "PBEsol": 0.81, "RPBE": 0.75, "optB86b-vdW": 0.78}}, "directions": "That barrier is for travel within the (0 0 1) plane or any equivalent. No way in all three dimensions was established. A vacancy that goes further than 5.9 Å from the guest wasn't tried, and might open more directions at that barrier.", "agreement": "r²SCAN, PBEsol, RPBE and optB86b-vdW put the migration barrier from 0.85 to 0.94 eV, a spread of 10% of r²SCAN's value."}, "rates": {"about": "Each is log₁₀ of a rate in s⁻¹, as ν exp(−E/kT) with that functional's energy. ν is 4.3 THz, the frequency in a sine-shaped well of the limiting hop's r²SCAN height, length and mass. That leaves out the entropy and the number of equivalent hops, which can add two or more decades, and an error of 0.1 eV is 0.75 decades at 400 °C.", "one pair's passages over the highest saddle": {"100 °C": {"r²SCAN": -0.1, "PBEsol": 0.2, "RPBE": 1.2, "optB86b-vdW": 0.8}, "400 °C": {"r²SCAN": 5.6, "PBEsol": 5.8, "RPBE": 6.3, "optB86b-vdW": 6.0}, "800 °C": {"r²SCAN": 8.2, "PBEsol": 8.3, "RPBE": 8.7, "optB86b-vdW": 8.5}}}, "the lowest form, in r²SCAN": {"form": "The guest is on a site of Al, 0.01 Å from its centre. Empty site: Al (5.2 Å from the guest).", "guest's nearest atoms' distances, Å": {"Ti": [2.82, 2.82, 2.82, 2.82, 2.82, 2.82], "Al": [2.93, 2.93, 2.93, 2.93, 2.96, 2.96]}, "guest's Bader charge, e": -0.41, "guest's Bader volume, Å³": 18.5, "guest's moment, μB": 1.85, "relaxation volume, Å³": 0.1, "guest's moment in the other methods, μB": {"PBEsol": 0.0, "RPBE": 1.27, "optB86b-vdW": 0.48}, "atoms around the guest (x y z from it, Å)": "Ti -1.48 -0.85 2.24; Ti -1.48 -0.85 -2.24; Ti 1.47 -0.86 2.25; Ti -0.01 1.70 2.25; Ti -0.01 1.70 -2.25; Ti 1.47 -0.86 -2.25; Al -1.47 2.53 0.00; Al 1.46 -2.54 0.00; Al 1.45 2.55 0.00; Al 2.93 -0.02 0.00; Al -2.96 -0.04 0.00; Al -1.52 -2.55 0.00"}, "the highest saddle, in r²SCAN": {"on a hop in which": "an atom of Al moves 2.97 Å", "that atom's nearest atoms' distances, Å": {"Al": [2.55, 2.8], "Ti": [2.63, 2.63, 2.99, 3.0, 3.02, 3.02]}, "guest's nearest atoms' distances, Å": {"Ti": [2.8, 2.8, 2.81, 2.81, 2.84, 2.84], "Al": [2.89, 2.92, 2.94, 2.95, 2.96]}, "guest's moment, μB": 1.99, "relaxation volume, Å³": 2.3, "guest's moment in the other methods, μB": {"PBEsol": 0.56, "RPBE": 1.44, "optB86b-vdW": 0.81}, "atoms around the guest (x y z from it, Å)": "Ti -1.45 -0.87 2.22; Ti -1.45 -0.87 -2.23; Ti 0.01 1.69 2.25; Ti 0.01 1.69 -2.25; Ti 1.49 -0.87 2.25; Ti 1.49 -0.86 -2.25; Al 1.45 2.50 0.00; Al -1.45 2.53 0.00; Al -2.94 -0.05 0.00; Al 2.95 -0.04 0.00; Al 1.42 -2.60 0.00"}, "path": {"about": "Energies here are r²SCAN's with the quicker settings, over form A, which is the lowest with the final ones. These hops can be repeated without end, and each round advances the guest by 2.58 Å along [1 -1 0] on average.", "forms": {"A": {"energy, eV": 0.0, "form": "The guest is on a site of Al, 0.01 Å from its centre. Empty site: Al (5.2 Å from the guest)."}, "B": {"energy, eV": 0.05, "form": "The guest is on a site of Al, 0.01 Å from its centre. Empty site: Al (3.0 Å from the guest)."}, "C": {"energy, eV": 0.0, "form": "The guest is on a site of Al, 0.02 Å from its centre. Empty site: Al (5.1 Å from the guest)."}}, "hops": [{"from": "A", "to": "B", "in which": "an atom of Al moves 2.94 Å", "top, eV": 0.9}, {"from": "B", "to": "C", "in which": "an atom of Al moves 2.97 Å", "top, eV": 0.92}, {"from": "C", "to": "B", "in which": "an atom of Al moves 2.97 Å", "top, eV": 0.92}, {"from": "B", "to": "B", "in which": "the guest moves 2.95 Å", "top, eV": 0.89}, {"from": "B", "to": "A", "in which": "an atom of Al moves 2.94 Å", "top, eV": 0.9}]}, "notes_on_the_results": {"doubts": ["A host atom's hop limits the path, and atoms can take wrong sites well under its top. Cycles with two host atoms on wrong sites weren't tried, so the barrier is an upper bound."]}, "run_times": ["r²SCAN relaxation of the perfect supercell, in our DFT code (128 atoms): 70 s on 16 vCPUs (AMD EPYC).", "r²SCAN single points at the full cutoff, on the fine mesh with a search for lower electronic states, and on the coarse mesh, in our DFT code, 2 runs (127 to 128 atoms): 373 to 1,413 s each on 32 vCPUs (AMD EPYC).", "single points in PBEsol, RPBE, optB86b-vdW, in our DFT code, 2 runs (127 to 128 atoms): 147 to 1,229 s each on 8 vCPUs (AMD EPYC).", "relaxations of a reference crystal or molecule in each functional, in our DFT code, 10 runs (1 to 8 atoms): 6 to 39 s each on 8 vCPUs (AMD EPYC, Intel Xeon).", "a search for forms and paths with the learned potential PET-OMat-S 1.0, which only proposes structures (127 atoms): 567 s on 8 vCPUs (AMD EPYC).", "a stretch of the search for the lowest path, which is many r²SCAN relaxations and elastic bands, in our DFT code (127 atoms): 227 s on one H100.", "r²SCAN single points at the full cutoff, on the fine mesh with a search for lower electronic states, and on the coarse mesh, in our DFT code, 6 runs (127 to 128 atoms): 33 to 54 s each on one H100.", "single points in PBEsol, RPBE, optB86b-vdW, in our DFT code, 2 runs (127 to 128 atoms): 38 to 164 s each on one H100.", "a search for single sites' forms with the learned potential PET-OMat-S 1.0, which only proposes structures, 2 runs (127 to 128 atoms): 56 to 326 s each on 4 vCPUs (AMD EPYC).", "r²SCAN relaxations of one site, in our DFT code, 2 runs (127 to 128 atoms): 142 to 582 s each on 8 vCPUs (AMD EPYC, Intel Xeon 6975P-C)."]}